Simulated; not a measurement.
{"formula": "RbMgMnTe3", "space_group": "P2_1/m", "property": "refractive index and optical absorption", "method": {"name": "r²SCAN+rVV10 by independent particles, moved to HSE06's gap, without excitons, local fields, phonons or spin–orbit coupling", "program": "dft", "known_error": "We have no test on magnets, and in our tests on 54 other crystals with direct gaps over 1.2 eV, it missed the refractive index measured below the gap by 3% on average."}, "notes": ["In a magnet one shift for all transitions is crude, and those within an ion's own shell, which colour many such crystals, are missing. If p, d or f levels of Te form a band edge, spin–orbit coupling mixes them, which can brighten a weak or forbidden transition, though not one that parity forbids, and can shrink the spread between polarisations.", "Spin–orbit coupling, which is left out, may change the gap and this spectrum.", "HSE06 can hold up moments and open a false gap in a compound that is really a metal, as many with one d electron or a mixed valence are.", "The onsets share the error of HSE06's gap. In our tests on eight chalcogenides of divalent manganese, HSE06 missed the measured gap by 0.3 eV on average, and was about 1 eV too narrow in the one oxide.", "The remaining notes are on the crystal's structure and ground state.", "Without a U, the gap in r²SCAN+rVV10 of a compound with moments on an open d shell can be several times too narrow.", "With spin–orbit coupling a gap in r²SCAN+rVV10 is usually too narrow, so it needn't be nearer the real one than the gap without.", "r²SCAN+rVV10 can choose the wrong magnetic order, or give one to a crystal that really has none."], "caution": "Some of these results are doubtful; see the notes after them.", "structure": {"cell": {"a": 8.269, "b": 4.158, "c": 12.319, "beta": 107.17}, "sites": [["Rb", "2e", 0.0204, 0.25, 0.3047], ["Mg", "2e", 0.5064, 0.25, 0.6114], ["Mn", "2e", 0.465, 0.25, 0.1154], ["Te", "2e", 0.3158, 0.25, 0.8776], ["Te", "2e", 0.7218, 0.25, 0.8364], ["Te", "2e", 0.7158, 0.25, 0.4646]], "relaxed_in": "r²SCAN+rVV10", "starting_structure": "a calculated one from the Alexandria database"}, "values": {"refractive_index_at_long_wavelengths": 3.0, "electronic_permittivity": 8.98, "refractive_index_at_589_nm": 2.35, "refractive_index_at_589_nm_by_polarisation": {"at 13° from a": 2.23, "along b": 2.27, "at 30° from c": 2.57}, "birefringence_at_long_wavelengths": 1.149, "birefringence_at_589_nm": 0.342, "abbe_number": null, "onset_of_direct_absorption_at_1_per_μm_eV": 0.77, "onset_above_band_gap_eV": 0.37, "onset_of_direct_absorption_at_10_per_μm_eV": 0.99, "direct_absorption_at_589_nm_per_μm": 8.6, "efficiency_of_an_ideal_solar_cell_0.5_μm_thick_by_direct_absorption_percent": 7.7}, "ground_state": {"method": "r²SCAN+rVV10", "program": "dft", "energy_above_hull_meV_per_atom": 72, "magnetic_order": "antiferromagnetic"}, "notes_on_the_results": {"notes": ["Every transition is moved up by 0.11 eV, which makes the least direct gap 0.77 eV, as in HSE06. The band gap in HSE06 is 0.40 eV, and without phonons nothing is absorbed between the two.", "The transition across r²SCAN+rVV10's least direct gap is forbidden or nearly so: its Kane energy 2|p|²/m is under 0.01 eV. The first transition at that point whose mean Kane energy is 1 eV or more lies 2.87 eV higher.", "Some polarisation reaches 1 per μm at 0.77 eV, and at 0.94 eV all of them do, a spread of 0.17 eV. The first polarisation lies along b and the last at 29° from c, 90° apart.", "Up to 8 eV, the mean ε₂, smoothed by 0.1 eV, has peaks of 6.9 at 1.1 eV, 4.4 at 3.2 eV and 9.1 at 5.3 eV.", "Light of 589 nm lies above the direct gap, so the index there is the real part of a complex one, which we haven't tested and which can change fast with the wavelength. The mean index rises by 0.2361 from 656 to 486 nm, for an Abbe number of 5.7, which doesn't count, since the crystal absorbs at or near those wavelengths.", "Sunlight (AM1.5G) offers 67.0 mA/cm² above the band gap of 0.40 eV, of which a film 500 nm thick on a mirror, with no reflection at its front, absorbs 56.1 by direct transitions. With only the radiative loss of a perfect absorber with that gap, a film's efficiency would be 7.7%.", "The remaining notes are on the crystal's structure and ground state.", "The ground state's band edges weren't searched for again with spin–orbit coupling, so its gap with that may be too wide."]}, "run_times": {"this_property": ["HSE06 single point with band energies, 2 runs (24 atoms, 15 k-points, bands at 10 k-points, spin-polarised): 51 to 55 s each on 32 vCPUs (AMD EPYC).", "PBEsol+U single point, 2 runs (24 atoms, 4 k-points, spin-polarised): 7 to 8 s each on 4 vCPUs (AMD EPYC).", "PBEsol+U search for the lowest filling of the orbitals (24 atoms, 4 k-points, spin-polarised, light settings): 9 s on 4 vCPUs (AMD EPYC).", "r²SCAN+rVV10 single point with independent-particle optics (24 atoms, 60 k-points, 30-point k-mesh for the optics, 323 bands, k·p interpolation between the k-points, spin-polarised): 3.1 min on 16 vCPUs (Intel Xeon).", "r²SCAN+rVV10 single point with independent-particle optics (24 atoms, 60 k-points, 1 k-point for the optics, 60 empty bands, spin-polarised): 77 s on 16 vCPUs (AMD EPYC).", "Together these used 2.2 vCPU-hours."]}}